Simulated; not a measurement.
{"formula": "Ca2Ga5Al3", "space_group": "P-4m2", "property": "Bader charges", "method": {"name": "r²SCAN, with Bader's analysis of the density", "program": "our DFT code", "known_error": "In our tests on over 100 crystals, our DFT code's and VASP's mean charges of an element differed by 0.01 e in the median, and by about 0.3 e at most, in perchlorates, where our DFT code's match a calculation with all the electrons."}, "notes": ["Sites are numbered by element in the order of the structure's list, and are given only where an element's atoms differ by 0.05 e or more.", "A Bader charge is not an oxidation state: in a salt it's usually smaller, and in an alloy it also counts how the atoms share the space.", "Our own script averages the atoms' charges, and gives any maximum of the density on a bond between two like atoms of a non-metal or metalloid to those atoms.", "Electrons between the atoms, as in an electride, count as an atom's unless the density has a maximum there."], "structure": {"cell": {"a": 4.34, "c": 10.779}, "sites": [["Ca", "2g", 0, 0.5, 0.244], ["Ga", "1a", 0, 0, 0], ["Ga", "1b", 0.5, 0.5, 0], ["Ga", "1c", 0.5, 0.5, 0.5], ["Ga", "2g", 0, 0.5, 0.8675], ["Al", "1d", 0, 0, 0.5], ["Al", "2g", 0, 0.5, 0.6374]], "relaxed_in": "r²SCAN", "starting_structure": "a calculated one from the Alexandria database"}, "values": {"mean_charges_e": {"Ca": 1.4, "Ga": -0.72, "Al": 0.27}, "charges_of_unlike_sites_e": {"Ga1": -0.23, "Ga2": -0.22, "Ga3": -1.23, "Ga4": -0.97, "Al1": -0.07, "Al2": 0.45}, "mean_basin_volumes_Å3": {"Ca": 15.0, "Ga": 23.6, "Al": 18.3}}, "ground_state": {"method": "r²SCAN", "program": "our DFT code", "energy_above_hull_meV_per_atom": 65, "magnetic_order": "none"}, "run_times": {"this_property": ["Our DFT code, r²SCAN single point with Bader charges (10 atoms, 432 k-points): 46 s on 4 vCPUs (Intel Xeon)."]}}